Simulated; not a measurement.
{"formula": "U(P2S6)2", "space_group": "I4_1/a", "property": "electric field gradients and quadrupole couplings", "method": {"name": "r²SCAN+rVV10", "program": "dft", "known_error": "In our tests on 74 crystals, none a known magnet or with a U, 83 quadrupole couplings lay typically 10% from the measured ones, but small ones can be far off, and in four salts with nearly degenerate d orbitals Fe's Mössbauer splittings were mostly 1.6 to 3 times too large."}, "notes": ["The gradients are for atoms at rest. Vzz is the tensor's principal value of largest size. A coupling is the size of eQVzz/h, for the isotope's tabulated quadrupole moment Q (Stone, IAEA, INDC(NDS)-0833, 2021). A site's number counts its element's sites in the structure's order.", "Spin–orbit coupling is left out, which can move the gradients at and beside U. In our tests it moved some heavy elements' by next to nothing, and Bi's in Bi₂Se₃ by over half.", "The remaining notes are on the crystal's structure and ground state.", "A partly filled 5f shell has several states in r²SCAN, and a calculation can end in one that is up to 0.1 eV per atom above the lowest, with another gap and another ranking of the magnetic orders.", "The ground state's moments on uranium are the spins alone, without the orbital moments that spin–orbit coupling brings. The real moments on uranium, and their order, may be quite different, or they may vanish.", "r²SCAN puts the filled 5f levels of uranium too high and the empty ones too low, so the real gap may be much wider than r²SCAN's.", "With spin–orbit coupling a gap in r²SCAN+rVV10 is usually too narrow, so it needn't be nearer the real one than the gap without.", "r²SCAN+rVV10 can choose the wrong magnetic order, or give one to a crystal that really has none."], "caution": "The crystal's structure or ground state is in some doubt; see the notes after the results.", "structure": {"origin_choice": 2, "cell": {"a": 12.915, "c": 9.859}, "sites": [["U", "4a", 0, 0.25, 0.125], ["P", "16f", 0.0054, 0.0661, 0.3805], ["S", "16f", 0.0654, 0.4175, 0.5741], ["S", "16f", 0.082, 0.3687, 0.9029], ["S", "16f", 0.0955, 0.4305, 0.2272]], "relaxed_in": "r²SCAN+rVV10", "starting_structure": "a calculated one from the Materials Project"}, "values": {"sites": {"U": {"Vzz_1e21_V_per_m2": null}, "P": {"Vzz_1e21_V_per_m2": -3.34, "asymmetry": 0.6}, "S1": {"Vzz_1e21_V_per_m2": -20.7, "asymmetry": 0.72, "Vzz_axis": "at 88° to its shortest bond (to P)", "isotope": "33S", "quadrupole_coupling_size_MHz": 34.7, "highest_NQR_line_MHz": 18.8}, "S2": {"Vzz_1e21_V_per_m2": 17.3, "asymmetry": 0.08, "Vzz_axis": "towards a neighbouring P", "isotope": "33S", "quadrupole_coupling_size_MHz": 29.0, "highest_NQR_line_MHz": 14.5}, "S3": {"Vzz_1e21_V_per_m2": 17.6, "asymmetry": 0.14, "Vzz_axis": "towards a neighbouring P", "isotope": "33S", "quadrupole_coupling_size_MHz": 29.6, "highest_NQR_line_MHz": 14.8}}}, "ground_state": {"method": "r²SCAN+rVV10", "program": "dft", "energy_above_hull_meV_per_atom": 0, "magnetic_order": "ferromagnetic", "kind_of_order_is_decided_in_this_method": false}, "notes_on_the_results": {"notes": ["In 10²¹ V/m², Vzz comes out as −12.3 (asymmetry 0.51) at U. That isn't given as a value, since the f shell may be partly filled, and this calculation can't be relied on for which of its orbitals are filled.", "By Löwdin's projections, S1's p orbital along the axis of Vzz holds 1.80 electrons, and the two across it 1.26 each on average; S2's p orbital along the axis of Vzz holds 1.16 electrons, and the two across it 1.66 each on average; S3's p orbital along the axis of Vzz holds 1.16 electrons, and the two across it 1.65 each on average. These counts move charge from anions to cations, so they compare only between sites with like neighbours, and to about 0.03 electron. In our tests such counts followed large changes of a gradient, but not always those of about 10%.", "The gradients are those of the magnetic state, whose order, uneven filling of the orbitals or slight distortion can give a site a gradient or an asymmetry that the structure's symmetry forbids. Where it makes a site's atoms differ, the largest is given. Vzz runs from −3.34 to −3.22 at P. An NQR line leaves out the hyperfine field of that order, which would split it.", "The remaining notes are on the crystal's structure and ground state.", "The magnetic order is undecided, since the lowest states are too close to rank with confidence.", "A distortion to a lower symmetry strains the crystal by up to 0.3% and shifts atoms by up to 0.02 Å, which is averaged out in the structure that is given."]}, "run_times": {"this_property": ["r²SCAN+rVV10 single point with electric field gradients (34 atoms, 45 k-points, spin-polarised): 1.9 min on 16 vCPUs (AMD EPYC).", "r²SCAN+rVV10 single point (34 atoms, 45 k-points, spin-polarised): 2.1 min on 16 vCPUs (AMD EPYC).", "Together these used 64 vCPU-minutes."]}}